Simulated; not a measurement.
{"material": "amorphous SiO₂/largely crystalline HfO₂ with an oxide layer of 75% Mg and 25% Ca", "family": "dipole layers between amorphous silica and largely crystalline hafnia", "design": {"dopant": "Mg", "codopant": "Ca", "share": 25}, "added_cations_1e14_per_cm2": {"Ca": 1.81, "Mg": 5.44}, "method": "Learned potentials made this structure. NEP89 quenched the two films, and PET-MAD relaxed them, and then, with every mass set to 25 u, melted the middle of the stack at 5000 K, held it at 3200 K for 4.5 ps, cooled it to 1400 K in 9 ps and then to 100 K, and relaxed it. r²SCAN at 500 eV (PAW, Γ point, dipole correction) then relaxed it for up to 12 steps, towards 0.12 eV/Å. Atoms tagged 0 stayed where the potentials put them, and those tagged 2 moved as one body. The undoped stacks' and crystalline oxides' values were calculated beforehand in the DFT code, with the same PAW files. A threshold shift is the vacuum step of a blank, which is the same stack with a layer of HfO₂, less this stack's.", "check_against_measurements": "This method missed its check: for six elements, differences between mean shifts were 0.32 V off, where 0.25 was allowed and predicting no change gives 0.44. That supports a large change's direction, and not its size. The other quantities are unchecked. No measured shift was compared for Ca.", "limits": "There is no silicon channel, gate metal or fixed charge, and the layer was put at the interface by hand. The potentials have no explicit long-range electrostatics. PET-MAD's energies favour large dipoles more than r²SCAN's do, so it probably exaggerates differences between layers. The slab's free faces can set its gap. The melt's height is fixed by an assumed volume for each oxide, which the added thickness mostly repeats.", "note": "This is one small glass. Its step scatters from glass to glass by 0.6 to 1.2 V, depending on the layer, so only the mean of many is a prediction. A state's shares are as the DFT code divides it among the atoms, and another division would give other shares.", "zero_of_the_shifts": "The blank only adds HfO₂ to HfO₂, which should shift nothing, yet its vacuum step lies 0.26 ± 0.05 V from that of the stack with no layer, for an unknown cause. So the zero of these shifts is unsure by about that much, and those from the blank were mostly more negative than the measured ones.", "threshold_shift_of_all_cells_V": {"mean": -0.391, "standard_error": 0.074, "cells": 128, "mean_from_the_stack_with_no_layer": -0.126}, "r2SCAN": {"vacuum_step_hafnia_less_silica_eV": -2.204, "slab_gap_eV": 3.728, "highest_filled_state_shares": {"O": 0.96, "Si": 0.03, "Hf": 0.0, "Mg": 0.02, "Ca": 0.0}, "lowest_empty_state_shares": {"O": 0.39, "Si": 0.0, "Hf": 0.61, "Mg": 0.0, "Ca": 0.0}, "threshold_shift_V": 0.586, "largest_force_left_eV_per_angstrom": 0.068, "dopants": {"Ca": {"effective_coordination_number": 4.48, "oxygen_bond_angstrom": 2.348, "share_of_its_oxygens_on_Si": 0.8, "share_of_its_oxygens_on_Hf": 0.3}, "Mg": {"effective_coordination_number": 4.24, "oxygen_bond_angstrom": 2.005, "share_of_its_oxygens_on_Si": 0.73, "share_of_its_oxygens_on_Hf": 0.36}}, "Si_O_Si_bridges": 38, "oxygens_on_one_Si": 19, "O_O_bonds": 0}, "structure_from_the_learned_potentials": {"cell_angstrom": [10.5, 10.5, 28.0], "elements": "O O O O Si O Si O O O O O Si O O Si Si Si O Si Si O O O Si O Si O O Si O O O Si O O O O O Si Si O O Si O O O O O Si Si O O O O O O Si Si O Si O O O Si Si O O Si O O Si O O Hf Hf O O O O O O O O O Hf Hf O Hf O Hf Hf Hf Hf O O Hf O Hf O O O O O O O O Hf Hf O Hf Hf Hf O O O Hf O O O O O O Hf O Hf O O O O O O Hf Hf O O O Hf O O O O Hf Hf O O O Mg Mg Ca Ca O Mg Mg O Mg O Mg O O", "tags": "1011000011011110101110010000111011011111000100010111010000001110010100101121121211222112121112222122121112122222112222212112111112122121111222121111111111111111", "positions_angstrom": [[1.076, 6.22, 14.525], [8.443, 6.073, 7.672], [6.216, 4.494, 12.061], [6.09, 0.114, 11.857], [9.724, 2.888, 8.153], [2.887, 0.908, 7.858], [4.263, 3.494, 6.826], [10.034, 6.24, 5.662], [9.242, 0.615, 11.706], [1.906, 0.186, 12.075], [4.219, 4.968, 6.159], [9.246, 6.491, 10.263], [3.464, 1.794, 9.091], [4.648, 6.162, 10.507], [0.784, 8.997, 9.993], [7.697, 0.242, 5.683], [1.979, 1.762, 11.737], [8.454, 5.959, 6.039], [8.516, 3.244, 11.751], [8.771, 7.156, 11.712], [2.444, 6.969, 14.065], [3.634, 6.554, 8.021], [2.22, 6.694, 5.856], [0.533, 2.516, 11.871], [1.938, 1.7, 6.772], [7.77, 4.581, 5.449], [6.352, 8.117, 5.943], [4.83, 7.526, 5.798], [7.518, 4.606, 9.677], [6.056, 0.78, 10.379], [6.543, 2.303, 10.4], [3.028, 2.708, 6.07], [8.9, 8.816, 8.825], [8.812, 5.414, 9.113], [8.655, 2.882, 6.966], [9.443, 2.038, 9.529], [4.24, 0.118, 14.058], [3.508, 5.76, 13.81], [2.398, 2.144, 10.227], [9.545, 2.077, 11.196], [7.491, 9.409, 8.326], [9.236, 10.458, 5.24], [0.541, 7.594, 7.757], [4.011, 1.721, 13.999], [6.641, 9.567, 5.211], [3.904, 3.24, 8.418], [10.012, 4.357, 8.788], [6.757, 10.096, 9.559], [6.643, 8.289, 7.526], [3.429, 6.203, 9.572], [7.115, 3.722, 10.995], [5.567, 2.203, 14.231], [7.672, 0.173, 7.317], [7.45, 8.112, 11.522], [0.144, 10.117, 7.524], [0.609, 8.67, 5.356], [5.844, 3.1, 6.655], [0.024, 8.908, 8.605], [0.727, 7.261, 6.157], [7.322, 1.73, 5.131], [6.9, 8.066, 14.944], [3.128, 2.388, 12.768], [1.964, 6.076, 10.059], [1.306, 0.767, 5.599], [0.179, 10.134, 5.894], [6.356, 9.052, 12.27], [0.671, 2.4, 7.572], [8.644, 6.048, 12.847], [3.73, 6.478, 6.423], [7.495, 7.1, 5.397], [4.561, 0.858, 9.787], [7.357, 3.101, 6.037], [7.924, 7.395, 18.054], [4.885, 1.796, 19.212], [7.41, 7.07, 22.441], [0.987, 3.61, 18.669], [2.176, 1.896, 18.801], [8.558, 1.821, 22.869], [10.161, 5.321, 19.214], [8.884, 3.572, 21.056], [8.863, 5.267, 15.512], [7.421, 2.068, 18.568], [3.307, 5.317, 22.866], [0.91, 3.568, 20.863], [0.871, 8.82, 22.821], [1.291, 0.006, 18.647], [9.029, 1.573, 17.451], [8.559, 8.819, 22.869], [6.08, 3.553, 18.758], [6.158, 3.573, 20.856], [3.517, 2.036, 17.248], [6.198, 0.251, 18.698], [9.017, 5.462, 17.399], [7.41, 3.57, 22.442], [3.313, 8.824, 22.865], [6.117, 8.822, 22.81], [4.749, 8.823, 21.336], [4.852, 3.6, 17.223], [10.001, 8.821, 21.347], [3.312, 1.821, 22.865], [6.382, 6.704, 14.342], [3.629, 3.57, 21.048], [4.954, 8.301, 12.347], [10.341, 8.841, 19.179], [5.3, 8.905, 18.976], [3.634, 7.071, 21.056], [2.953, 8.046, 15.252], [4.749, 1.822, 21.335], [7.413, 0.069, 22.442], [0.868, 1.822, 22.824], [10.001, 1.822, 21.348], [2.163, 3.569, 22.446], [9.226, 8.753, 17.333], [3.115, 2.182, 15.258], [8.882, 7.074, 21.051], [6.113, 5.321, 22.813], [2.163, 7.07, 22.446], [6.16, 7.069, 20.854], [0.912, 7.073, 20.862], [4.969, 5.289, 19.304], [3.633, 0.073, 21.049], [2.178, 5.387, 18.88], [5.338, 0.736, 16.878], [2.168, 0.07, 22.447], [8.479, 8.151, 15.464], [1.114, 7.031, 18.826], [10.238, 1.678, 19.193], [10.439, 0.016, 17.114], [2.854, 0.058, 17.229], [0.865, 5.325, 22.814], [2.378, 8.499, 18.374], [8.555, 5.323, 22.865], [4.746, 5.32, 21.338], [3.86, 8.758, 16.814], [6.117, 1.823, 22.809], [5.902, 8.914, 15.97], [7.201, 5.065, 18.13], [6.072, 6.934, 18.676], [7.966, 10.189, 17.989], [8.886, 0.07, 21.056], [0.911, 0.07, 20.866], [6.16, 0.07, 20.856], [6.308, 0.518, 15.1], [9.997, 5.324, 21.341], [9.857, 3.484, 17.358], [4.576, 6.904, 17.335], [2.217, 3.74, 17.014], [5.03, 6.195, 12.462], [3.358, 9.42, 12.761], [7.369, 4.572, 13.983], [2.046, 4.13, 14.638], [10.431, 7.045, 17.173], [1.103, 7.357, 11.141], [3.671, 5.148, 17.668], [10.037, 8.042, 12.211], [9.69, 6.679, 14.406], [2.215, 7.859, 12.725], [0.114, 9.838, 11.674], [6.953, 9.348, 13.813], [7.984, 1.317, 15.711]]}, "structure_after_r2SCAN": {"cell_angstrom": [10.5, 10.5, 28.0], "elements": "O O O O Si O Si O O O O O Si O O Si Si Si O Si Si O O O Si O Si O O Si O O O Si O O O O O Si Si O O Si O O O O O Si Si O O O O O O Si Si O Si O O O Si Si O O Si O O Si O O Hf Hf O O O O O O O O O Hf Hf O Hf O Hf Hf Hf Hf O O Hf O Hf O O O O O O O O Hf Hf O Hf Hf Hf O O O Hf O O O O O O Hf O Hf O O O O O O Hf Hf O O O Hf O O O O Hf Hf O O O Mg Mg Ca Ca O Mg Mg O Mg O Mg O O", "tags": "1011000011011110101110010000111011011111000100010111010000001110010100101121121211222112121112222122121112122222112222212112111112122121111222121111111111111111", "positions_angstrom": [[0.831, 5.99, 14.289], [8.443, 6.073, 7.672], [6.032, 4.296, 11.929], [6.084, 0.052, 11.821], [9.724, 2.888, 8.153], [2.887, 0.908, 7.858], [4.263, 3.494, 6.826], [10.034, 6.24, 5.662], [9.168, 0.577, 11.679], [1.772, 0.158, 11.973], [4.219, 4.968, 6.159], [9.261, 6.457, 10.25], [3.406, 1.816, 9.095], [4.556, 5.981, 10.458], [0.742, 8.936, 10.014], [7.697, 0.242, 5.683], [1.853, 1.726, 11.625], [8.454, 5.959, 6.039], [8.409, 3.186, 11.724], [8.617, 7.092, 11.661], [2.202, 6.77, 13.882], [3.634, 6.554, 8.021], [2.22, 6.694, 5.856], [0.436, 2.509, 11.876], [1.938, 1.7, 6.772], [7.77, 4.581, 5.449], [6.352, 8.117, 5.943], [4.83, 7.526, 5.798], [7.496, 4.599, 9.648], [5.986, 0.74, 10.349], [6.58, 2.217, 10.226], [3.028, 2.708, 6.07], [8.894, 8.844, 8.859], [8.8, 5.393, 9.092], [8.655, 2.882, 6.966], [9.427, 2.029, 9.518], [4.065, -0.029, 13.807], [3.26, 5.561, 13.624], [2.22, 2.15, 10.118], [9.462, 2.039, 11.176], [7.491, 9.409, 8.326], [9.236, 10.458, 5.24], [0.541, 7.594, 7.757], [3.822, 1.579, 13.832], [6.641, 9.567, 5.211], [3.904, 3.24, 8.418], [10.012, 4.357, 8.788], [6.595, 10.044, 9.482], [6.643, 8.289, 7.526], [3.346, 6.114, 9.528], [7.04, 3.643, 10.89], [5.351, 2.049, 14.176], [7.672, 0.173, 7.317], [7.311, 8.026, 11.348], [0.144, 10.117, 7.524], [0.609, 8.67, 5.356], [5.844, 3.1, 6.655], [0.024, 8.908, 8.605], [0.727, 7.261, 6.157], [7.322, 1.73, 5.131], [6.585, 7.777, 14.768], [3.038, 2.35, 12.605], [1.87, 5.981, 9.972], [1.306, 0.767, 5.599], [0.179, 10.134, 5.894], [6.201, 8.936, 12.1], [0.671, 2.4, 7.572], [8.38, 5.95, 12.736], [3.73, 6.478, 6.423], [7.495, 7.1, 5.397], [4.436, 0.911, 9.931], [7.357, 3.101, 6.037], [7.589, 7.039, 17.919], [4.52, 1.46, 19.014], [7.053, 6.722, 22.24], [0.63, 3.27, 18.46], [1.813, 1.565, 18.605], [8.201, 1.472, 22.668], [9.809, 4.991, 19.021], [8.527, 3.224, 20.855], [8.621, 4.959, 15.337], [7.055, 1.722, 18.385], [2.951, 4.969, 22.666], [0.553, 3.22, 20.662], [0.514, 8.472, 22.621], [0.937, -0.33, 18.451], [8.676, 1.228, 17.281], [8.202, 8.47, 22.668], [5.717, 3.215, 18.551], [5.802, 3.224, 20.656], [3.142, 1.703, 17.038], [5.841, -0.075, 18.499], [8.667, 5.127, 17.225], [7.053, 3.222, 22.242], [2.957, 8.476, 22.665], [5.76, 8.474, 22.61], [4.393, 8.474, 21.135], [4.486, 3.25, 17.032], [9.644, 8.473, 21.146], [2.956, 1.473, 22.664], [6.052, 6.438, 14.129], [3.272, 3.222, 20.847], [4.782, 8.223, 12.102], [9.986, 8.488, 18.998], [4.939, 8.564, 18.766], [3.277, 6.723, 20.855], [2.667, 7.799, 15.113], [4.392, 1.474, 21.135], [7.056, -0.279, 22.242], [0.512, 1.474, 22.623], [9.644, 1.473, 21.147], [1.806, 3.221, 22.245], [8.872, 8.411, 17.181], [2.813, 1.913, 15.043], [8.525, 6.726, 20.85], [5.756, 4.973, 22.612], [1.806, 6.722, 22.246], [5.803, 6.721, 20.654], [0.555, 6.725, 20.661], [4.615, 4.942, 19.103], [3.276, -0.275, 20.848], [1.83, 5.05, 18.675], [4.969, 0.373, 16.688], [1.811, -0.278, 22.247], [8.144, 7.809, 15.329], [0.781, 6.7, 18.627], [9.887, 1.325, 19.011], [10.08, -0.334, 16.935], [2.474, -0.265, 17.025], [0.508, 4.977, 22.614], [2.038, 8.187, 18.229], [8.198, 4.975, 22.665], [4.39, 4.972, 21.137], [3.565, 8.473, 16.684], [5.76, 1.475, 22.609], [5.584, 8.603, 15.795], [6.806, 4.717, 17.838], [5.714, 6.579, 18.472], [7.607, 9.846, 17.81], [8.529, -0.278, 20.856], [0.555, -0.279, 20.666], [5.804, -0.278, 20.655], [5.999, 0.242, 14.914], [9.64, 4.976, 21.141], [9.474, 3.142, 17.202], [4.222, 6.571, 17.141], [1.836, 3.401, 16.807], [4.856, 6.027, 12.386], [3.164, 9.281, 12.51], [7.12, 4.307, 13.842], [1.758, 3.889, 14.308], [10.094, 6.712, 16.978], [0.858, 7.188, 11.017], [3.313, 4.813, 17.437], [9.852, 7.972, 12.218], [9.449, 6.437, 14.312], [2.022, 7.715, 12.573], [-0.004, 9.746, 11.677], [6.718, 9.085, 13.691], [7.673, 1.023, 15.545]]}, "run_times": ["melt and quench of 2 cells with the learned potential PET-MAD, 64 runs (160 atoms): 2,763 to 6,867 s each on 4 vCPUs (AMD EPYC).", "r²SCAN relaxation, 128 runs (160 atoms): 96 to 1,149 s each on 16 vCPUs (AMD EPYC, Intel Xeon).", "HSE06 single point, 4 runs (160 atoms): 396 to 776 s each on 16 vCPUs (AMD EPYC, Intel Xeon)."]}